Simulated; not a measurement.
{"formula": "C10H14INO3", "space_group": "P-1", "property": "band gap under pressure", "method": {"name": "r²SCAN+rVV10, from cells of slightly less and more volume with the shape and atoms relaxed, at 0 K", "program": "dft", "known_error": "In our tests of r²SCAN on nine mostly stiff crystals without moments, the gap's dE/d ln V was on average 1.0 eV from the measured one and its dE/dP 7 meV per GPa, though a soft crystal's error per GPa can be many times that."}, "notes": ["Its molecules, chains or layers are only weakly bound to one another, so the modulus, and any slope per GPa, is rough.", "The slopes leave out spin–orbit coupling, which can change them.", "The remaining notes are on the crystal's structure and ground state.", "In a crystal of molecules, the gap in r²SCAN+rVV10 was typically 35 to 45% narrower than by G₀W₀ in our tests.", "With spin–orbit coupling a gap in r²SCAN+rVV10 is usually too narrow, so it needn't be nearer the real one than the gap without."], "caution": "Some of these results are doubtful; see the notes after them.", "structure": {"cell": {"a": 6.324, "b": 7.049, "c": 13.12, "alpha": 79.69, "beta": 86.73, "gamma": 73.87}, "sites": [["C", "2i", 0.003, 0.2806, 0.3122], ["C", "2i", 0.0587, 0.9088, 0.7], ["C", "2i", 0.0777, 0.9311, 0.8127], ["C", "2i", 0.1869, 0.5505, 0.6605], ["C", "2i", 0.2311, 0.5526, 0.0139], ["C", "2i", 0.2804, 0.7997, 0.8732], ["C", "2i", 0.2918, 0.8639, 0.9778], ["C", "2i", 0.3096, 0.4427, 0.8452], ["C", "2i", 0.3833, 0.4962, 0.7346], ["C", "2i", 0.4386, 0.6813, 0.2953], ["H", "2i", 0.0699, 0.0895, 0.1441], ["H", "2i", 0.0943, 0.3313, 0.2445], ["H", "2i", 0.0663, 0.9591, 0.3354], ["H", "2i", 0.082, 0.0849, 0.8131], ["H", "2i", 0.1322, 0.4164, 0.6601], ["H", "2i", 0.211, 0.9144, 0.6569], ["H", "2i", 0.1814, 1.0107, 0.9824], ["H", "2i", 0.2483, 0.5935, 0.5825], ["H", "2i", 0.2945, 0.7159, 0.2463], ["H", "2i", 0.431, 0.8053, 0.8292], ["H", "2i", 0.4512, 0.6244, 0.7267], ["H", "2i", 0.4588, 0.8583, 0.9969], ["H", "2i", 0.3894, 0.6449, 0.3759], ["H", "2i", 0.5006, 0.186, 0.7135], ["O", "2i", 0.2075, 0.401, 0.0664], ["O", "2i", 0.2225, 0.7169, 0.0539], ["O", "2i", 0.2802, 0.2792, 0.8777], ["N", "2i", 0.2784, 0.5887, 0.9077], ["I", "2i", 0.2519, 0.206, 0.4351]], "relaxed_in": "r²SCAN+rVV10", "starting_structure": "a measured one from the Crystallography Open Database"}, "values": {"gap_slope_with_pressure_meV_per_GPa": -60.4, "gap_slope_with_log_volume_eV": 0.69, "least_direct_gap_slope_with_log_volume_eV": 0.51, "hydrostatic_bulk_modulus_GPa": 11.4}, "ground_state": {"method": "r²SCAN+rVV10", "program": "dft", "energy_above_hull_meV_per_atom": 190, "band_gap_eV": 4.0, "band_gap_with_spin_orbit_eV": 3.84, "magnetic_order": "none"}, "notes_on_the_results": {"notes": ["With 2% less and more volume (steps of 0.02 in ln V), and the shape and atoms relaxed, the pressure changes by +0.25 and −0.21 GPa, which is a bulk modulus of 11.4 GPa. Each 1% of volume changes a by 0.61%, b by 0.16% and c by 0.26%, and the angles too.", "The r²SCAN+rVV10 gap changes by −14 meV when squeezed and by +14 meV when stretched, so dE/d ln V is 0.69 eV and dE/dP is −60.4 meV per GPa.", "The least direct gap changes by −10 meV when squeezed and by +10 meV when stretched, so its dE/d ln V is 0.51 eV and its dE/dP is −44.3 meV per GPa.", "A slope of under 1 eV in the volume is within the method's error, so even its sign is unsure.", "The remaining notes are on the crystal's structure and ground state.", "Its volume ends 7% smaller and its cell's a ends 8% shorter than in the measured structure from which it began. The calculation leaves out thermal and zero-point expansion."]}, "run_times": {"this_property": ["r²SCAN+rVV10 relaxation in a fixed cell, 11 runs (58 atoms, 90 k-points): from 14 s (1 step) to 2.6 min (8 steps) on 16 vCPUs, summing to 17 min.", "r²SCAN+rVV10 single point with band energies, 3 runs (58 atoms, 18 k-points, bands at 64 k-points): 9 to 38 s each on 16 vCPUs, summing to 58 s.", "Together these used 4.8 vCPU-hours."]}}